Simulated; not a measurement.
{"material": "amorphous Al₅₇B₂₂Ge₁₆Ti₅ oxide", "nominal_atomic_percent": {"Al": 21.88, "B": 8.45, "Ge": 6.14, "O": 61.61, "Ti": 1.92}, "how_its_cells_were_made": "The learned potential PET-MAD-S 1.6 cooled 6 melts of about 99 atoms (starting temperature 3400 to 3800 K) at 93 to 100 K/ps, with its pressure corrected to DFT's, to 45% of their starting temperature, and then to 300 K in a few ps. VASP, in r²SCAN+rVV10 without spin, then relaxed each glass's atoms and volume at 0 K. Springs kept the hot anions from pairing. So fast a quench leaves more disorder than a real glass has, and the composition may really crystallise or unmix.", "cell": "Number 1 of 6. One cell's values scatter about the glass's.", "atoms_in_the_cell": {"Al": 22, "B": 8, "Ge": 6, "O": 61, "Ti": 2}, "structure": {"method": "A learned potential's quench, last relaxed in r²SCAN+rVV10 by our DFT code.", "cubic_cell_side_angstrom": 10.513, "positions_angstrom": {"Al": [[10.15, 0.91, 10.28], [2.9, 3.93, 2.11], [3.43, 6.97, 9.39], [1.14, 5.23, 8.15], [9.25, 5.99, 9.24], [4.13, 4.63, 7.61], [8.56, 3.59, 9.95], [7.16, 4.72, 7.18], [4.06, 4.39, 4.49], [9.48, 5.75, 4.96], [10.46, 2.36, 7.67], [4.35, 9.79, 2.42], [5.17, 0.18, 5.52], [0.03, 8.01, 6.84], [8.37, 5.98, 1.71], [3.24, 1.34, 4.16], [5.33, 7.26, 1.56], [3.19, 9.01, 7.23], [8.06, 8.4, 5.87], [2.21, 9.57, 0.19], [2.63, 2.46, 6.69], [8.1, 9.01, 8.71]], "B": [[1.94, 0.46, 8.55], [0.04, 2.66, 1.9], [4.7, 4.86, 0.18], [4.61, 2.88, 9.19], [6.26, 9.78, 0.31], [0.68, 4.45, 0.38], [8.39, 2.13, 3.6], [6.31, 1.69, 0.02]], "Ge": [[7.51, 1.96, 6.26], [6.92, 5.78, 4.13], [1.13, 9.39, 3.16], [8.58, 10.02, 3.3], [0.6, 3.23, 4.28], [3.06, 7.01, 3.89]], "O": [[9.23, 1.96, 6.55], [5.59, 5.6, 7.24], [9.56, 7.43, 5.41], [6.96, 8.1, 7.3], [6.64, 9.34, 9.63], [0.26, 5.08, 9.73], [3.69, 2.89, 8.2], [1.61, 2.12, 5.12], [4.64, 6.31, 0.14], [1.27, 3.05, 2.62], [1.27, 0.31, 9.76], [1.42, 1.29, 7.61], [10.46, 1.41, 1.38], [9.85, 6.86, 1.38], [4.88, 0.32, 3.76], [2.26, 7.97, 10.08], [5.72, 4.6, 4.17], [0.4, 4.81, 4.91], [8.59, 5.54, 3.41], [1.08, 3.68, 7.38], [2.84, 5.6, 8.43], [2.97, 5.33, 3.32], [7.66, 9.58, 4.65], [1.63, 8.54, 6.71], [6.57, 3.11, 7.15], [4.11, 7.9, 2.75], [10.46, 6.47, 7.78], [8.44, 4.63, 8.39], [9.62, 2.78, 3.32], [5.13, 1.83, 9.8], [10.24, 10.05, 3.91], [6.38, 0.55, 0.76], [3.44, 10.29, 1.06], [7.3, 2.58, 10.5], [9.24, 9.99, 9.91], [0.8, 9.26, 1.39], [8.25, 5.19, 0.18], [7.98, 5.22, 5.73], [4.53, 9.13, 6.03], [4.97, 4.26, 9.46], [8.43, 9.01, 1.9], [5.68, 8.95, 1.29], [6.59, 0.53, 6.45], [7.6, 2.56, 4.58], [1.5, 7.76, 3.74], [4.21, 7.78, 8.05], [9.18, 9.09, 7.25], [6.64, 7.29, 4.99], [10.17, 3.75, 1.02], [3.08, 10.28, 8.42], [3.94, 6.6, 5.32], [4.46, 4.17, 1.27], [2.51, 10.35, 3.5], [8.79, 7.62, 9.63], [6.68, 6.41, 2.25], [1.97, 4.47, 0.69], [3.62, 2.93, 3.47], [3.78, 1.28, 5.86], [8.09, 1.09, 2.78], [9.76, 2.33, 9.29], [3.46, 4.02, 6.08]], "Ti": [[9.65, 8.49, 0.68], [5.4, 7.45, 6.55]]}}, "density": {"method": "The volume that VASP's r²SCAN+rVV10 gave after the learned potential's quench.", "known_error": "It was 4% from the measured density (root mean square) in 45 oxide glasses and dense films.", "g_per_cm3": 3.13}, "thermal_conductivity": {"method": "Calculated by the harmonic theory of Allen and Feldman, in r²SCAN+rVV10 without spin, by our plane-wave PAW DFT code. That relaxed the cell's atoms again at its volume, to 0.003 eV/Å, and found its force constants by perturbation theory, at 500 eV and Γ. They were interpolated to 4×4×4 wavevectors, with the long-ranged forces of the Born charges. A mode's diffusivity sums its couplings to the others by the heat flux, and we gave that sum's delta function a Gaussian's standard deviation of 1.5 meV, which is four spacings of the lower half of the modes. The modes have Bose–Einstein statistics, and the structure is frozen at every temperature. Anharmonicity, the long free paths of sound waves, any electrons' heat and a film's interfaces are left out.", "known_error": "It usually reads low, and it failed its check on films. For about 55 bulk oxide glasses at room temperature, it gave a median 0.8 of the measured value, and 0.65 to 1.1 for eight in ten. About a quarter of those were measured as diffusivities, which we multiplied by our own heat capacities. For 19 oxide and nitride films the median was 0.8 too, but that range was 0.5 to 1.6, and it predicted the changes between one laboratory's films no better than assuming none. In–Zn and In–Ga–Zn oxides read 0.45 to 0.75, and no oxide of Hf or Zr could be checked. Other temperatures are nearly unchecked, and the cold values can be much lower still, as Si₃N₄'s was at 100 K.", "at_300_k_w_per_m_k": 0.964, "along_x_y_and_z_at_300_k_w_per_m_k": [0.929, 0.993, 0.971], "by_temperature_w_per_m_k": {"100 K": 0.447, "150 K": 0.642, "200 K": 0.784, "250 K": 0.888, "300 K": 0.964, "400 K": 1.07, "500 K": 1.12, "600 K": 1.16}}, "dielectric_response": {"method": "Perturbation theory in r²SCAN+rVV10 by our DFT code, on a shifted 2×2×2 mesh, with the ions' part from the harmonic modes at Γ. One soft mode can dominate that part in a cell.", "known_error": "These weren't themselves checked against measurements. In 356 oxide cells both constants were a median 2% above those of a method in VASP, whose static constant erred by about 25% against measured oxides. That one was 1.6 to 1.8 times too high for five of nine films with much La or Zr, and only 0.4 to 0.6 of the four highest measured constants, those of Nb₂O₅, SrTa₂O₆, LaLuO₃ and a bismuth borate.", "electronic_dielectric_constant": 2.81, "static_dielectric_constant": 9.27, "mean_born_charges_e": {"Al": 2.8, "B": 2.3, "Ge": 3.27, "O": -1.77, "Ti": 4.23}}, "run_times": ["r²SCAN+rVV10 relaxation, perturbation theory with a field and Allen–Feldman sums in our DFT code (99 atoms): 382 s on 16 vCPUs (AMD EPYC)."]}